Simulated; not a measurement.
{"formula": "Mg6SiO8", "space_group": "Fm-3m", "property": "refractive index and optical absorption", "method": {"name": "r²SCAN by independent particles, moved to HSE06's gap, without excitons, local fields, phonons or spin–orbit coupling", "program": "dft", "known_error": "In our tests on 54 crystals with direct gaps over 1.2 eV, it missed the refractive index measured below the gap by 3% on average, while Abbe numbers were about a quarter too high, and absorption near the edge was often only half the measured."}, "notes": ["The onsets share the error of HSE06's gap. In our tests on 19 crystals other than halides to which it gave over 6 eV, HSE06 missed the measured gap, mostly an edge of absorption, by 0.65 eV on average, and was usually too narrow.", "The remaining notes are on the crystal's structure and ground state.", "The gap in r²SCAN is typically 20 to 30% too narrow, by our tests."], "values": {"refractive_index_at_long_wavelengths": 1.66, "electronic_permittivity": 2.76, "refractive_index_at_589_nm": 1.67, "abbe_number": 75, "onset_of_direct_absorption_at_1_per_μm_eV": 6.86, "onset_above_band_gap_eV": 0.02, "onset_of_direct_absorption_at_10_per_μm_eV": 7.32, "direct_absorption_at_589_nm_per_μm": 0, "efficiency_of_an_ideal_solar_cell_0.5_μm_thick_by_direct_absorption_percent": 0.0}, "structure": {"cell": {"a": 8.307}, "sites": [["Mg", "24d", 0, 0.25, 0.25], ["Si", "4a", 0, 0, 0], ["O", "8c", 0.25, 0.25, 0.25], ["O", "24e", 0.2188, 0, 0]], "relaxed_in": "r²SCAN", "starting_structure": "a calculated one from the Alexandria database"}, "ground_state": {"method": "r²SCAN", "program": "dft", "energy_above_hull_meV_per_atom": 45, "magnetic_order": "none"}, "notes_on_the_results": {"notes": ["Every transition is moved up by 0.97 eV, which makes the least direct gap 6.86 eV, as in HSE06. The band gap in HSE06 is 6.84 eV, and without phonons nothing is absorbed between the two.", "The transition across r²SCAN's least direct gap, at Γ, is allowed: its Kane energy 2|p|²/m is 11 eV, as a mean over polarisations. That is summed over the 3 transitions within about 0.03 eV of the lowest.", "Up to 14 eV, the mean ε₂, smoothed, has peaks of 2.5 at 10.6 eV, 2.8 at 11.3 eV, 2.7 at 12.0 eV and 3.6 at 13.4 eV."]}, "run_times": {"this_property": ["HSE06 single point with band energies (15 atoms, 4×4×4 k-mesh, bands at 1 k-point): 19 s on 16 vCPUs (AMD EPYC).", "r²SCAN single point with independent-particle optics, 2 runs (15 atoms, 5×5×5 k-mesh): 3 s (1 k-point for the optics, 27 empty bands) and 23 s (39 empty bands) on 4 vCPUs (AMD EPYC).", "Together these used 6.8 vCPU-minutes."]}}